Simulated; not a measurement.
{"formula": "NaCaCrCl6", "space_group": "P-31c", "property": "Bader charges", "method": {"name": "r²SCAN+U+rVV10 (U = 1 eV on Cr), with Bader's analysis of the density", "program": "our DFT code", "known_error": "In our tests on over 100 crystals, our DFT code's and VASP's mean charges of an element differed by 0.01 e in the median, and by about 0.3 e at most, in perchlorates, where our DFT code's match a calculation with all the electrons."}, "notes": ["A Bader charge is not an oxidation state: in a salt it's usually smaller, and in an alloy it also counts how the atoms share the space.", "Our own script averages the atoms' charges, and gives any maximum of the density on a bond between two like atoms of a non-metal or metalloid to those atoms.", "The remaining notes are on the crystal's structure and ground state.", "In our tests on five chlorides and bromides, the gap in r²SCAN with a U was up to 1.5 eV too narrow.", "r²SCAN+U+rVV10 can choose the wrong magnetic order, or give one to a crystal that really has none."], "caution": "The crystal's structure or ground state is in some doubt; see the notes after the results.", "structure": {"cell": {"a": 6.575, "c": 11.657}, "sites": [["Na", "2b", 0, 0, 0], ["Ca", "2c", "1/3", "2/3", 0.25], ["Cr", "2d", "2/3", "1/3", 0.25], ["Cl", "12i", 0.0403, 0.3753, 0.6315]], "relaxed_in": "r²SCAN+U+rVV10 (U = 1 eV on Cr)", "starting_structure": "a calculated one from the Alexandria database"}, "values": {"mean_charges_e": {"Na": 0.89, "Ca": 1.6, "Cr": 1.68, "Cl": -0.69}, "mean_basin_volumes_Å3": {"Na": 9.5, "Ca": 13.0, "Cr": 9.2, "Cl": 31.0}}, "ground_state": {"method": "r²SCAN+U+rVV10", "program": "our DFT code", "energy_above_hull_meV_per_atom": 21, "magnetic_order": "ferromagnetic", "kind_of_order_is_decided_in_this_method": false}, "notes_on_the_results": {"notes": ["The remaining notes are on the crystal's structure and ground state.", "The magnetic order is undecided, since the lowest states are too close to rank with confidence."]}, "run_times": {"this_property": ["Our DFT code, r²SCAN+U+rVV10 single point with Bader charges (18 atoms, 144 k-points, spin-polarised): 54 s on 16 vCPUs (Intel Xeon)."]}}